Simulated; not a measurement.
{"formula": "AgSn2SbSe4", "space_group": "P2/m", "property": "band gap", "method": {"name": "HSE06, without phonons or spin–orbit coupling, but for the values that name the coupling", "program": "dft", "known_error": "In our tests HSE06 closed several narrow gaps, of up to 0.3 eV, and an optical one of 0.75 eV. A zero can also be false where the real crystal has a lower symmetry."}, "notes": ["The calculation keeps the crystal's symmetry, so it could miss a gap that needs orbitals or charges to order, or atoms to pair.", "The remaining notes are on the crystal's structure and ground state.", "r²SCAN+rVV10 puts Cu's and Ag's filled d levels too high, so such a compound's gap is typically 0.6 to 1.1 eV too narrow, and can close."], "values": {"band_gap_eV": 0.0, "band_gap_with_spin_orbit_eV": 0.0}, "structure": {"cell": {"a": 7.079, "b": 4.188, "c": 7.126, "beta": 109.4}, "sites": [["Ag", "1a", 0, 0, 0], ["Sn", "1e", 0.5, 0.5, 0], ["Sn", "1g", 0.5, 0, 0.5], ["Sb", "1f", 0, 0.5, 0.5], ["Se", "2m", 0.2392, 0, 0.7535], ["Se", "2n", 0.2393, 0.5, 0.2441]], "relaxed_in": "r²SCAN+rVV10", "starting_structure": "a calculated one from the Alexandria database"}, "ground_state": {"method": "r²SCAN+rVV10", "program": "dft", "energy_above_hull_meV_per_atom": 51, "band_gap_eV": 0.0, "band_gap_with_spin_orbit_eV": 0.0, "magnetic_order": "none"}, "notes_on_the_results": {"notes": ["The valence and conduction bands overlap, by at least 0.47 eV.", "When HSE06 is made self-consistent with spin–orbit coupling, any gap is still under 0.05 eV."]}, "run_times": {"this_property": ["HSE06 single point with band energies (8 atoms, 80 k-points, bands at 10 k-points): 26 s on 16 vCPUs (AMD EPYC).", "HSE06 single point (8 atoms, 80 k-points): 22 s on 16 vCPUs (AMD EPYC).", "HSE06+SOC single point with band energies (8 atoms, 80 k-points, bands at 3 k-points): 2.1 min on 32 vCPUs (AMD EPYC).", "Together these used 80 vCPU-minutes."]}}